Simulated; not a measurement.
{"step": "cyclo[C(CH2CH3)(SiI3)CHCHCHCH]* → (EtCp)* + SiI3*", "abbreviations": {"EtCp": "ethylcyclopentadienyl, C7H9"}, "face": "CoSi₂(111)", "about": "Part of a network of reactions for the thermal atomic layer deposition of CoSi2 on itself. The slab was cut from the crystal at rev-vdW-DF2's lattice (a = 5.349 Å), and is 10.7 Å thick, with its lowest 50% of atoms held and Si outermost. In rev-vdW-DF2 it had the lowest surface energy of 18 endings of 9 low-index faces that aren't polar, each in its smallest cell, at chemical potentials midway between those of the film's equilibria with its two neighbouring solids. In rev-vdW-DF2's tests of this slab with Cl, CO and an adatom, a finer k-mesh than the energies' moved an energy of adsorption by up to 0.02 eV (1.6%), a wider cell (where the site was the same) by 0.01 eV (1.2%), and more held layers by 0.09 eV (7.5%), where the percentages are of those energies' mean size.", "method": "Plane-wave PAW DFT in our DFT code. rev-vdW-DF2 made the structures and vibrations, from starts that learned potentials proposed, and r²SCAN+rVV10, optB88-vdW and RPBE are single points on those structures. optB88-vdW is close kin to rev-vdW-DF2, so their agreement shows little, and RPBE has no dispersion, so it binds large fragments too weakly. A star marks what is adsorbed. Each fragment is alone in its cell on a clean face, where a film that grows is crowded and rough. Energies are electronic, with no zero-point energy unless they say so. The slab is Co48Si96, with its lowest 72 atoms held, in a cell of 1.49 nm² by 30 Å, with a dipole correction. Its k-mesh is 2×2 shifted for structures and 3×3 shifted for energies, which are extrapolated from a Gaussian smearing of 0.2 eV. Each energy had a search for lower electronic states. rev-vdW-DF2's also tested for a magnet, and the other methods have spin only where it found one. Wavenumbers are with the slab held still, so by the reduced mass the stretch of a bond to one of its atoms is too low, by up to about half where that atom is much the lighter. Reactants and products are each at their lowest found, and apart, from runs that aren't among those timed here. For a metal complex that any cycle doses, a whole silane, H2, O2, O3 and N2O, that is only among the forms in which it lands from the gas. Free molecules and solids were relaxed in rev-vdW-DF2 too, in cells and meshes of their own, and each method has one cutoff for them and the slab. Atoms count as bonded within 1.22 times the sum of their covalent radii plus 0.1 Å, and hollows of different stacking aren't told apart.", "search": "The learned potential PET-MAD began 18 scans and 40 guesses with the bonds half made, and refined the lowest, which it also tried at 24 other places. Another learned potential climbed from 32 copies of the lowest tops. DFT tried 4 of the lowest paths, and a lower one may exist. Moves between sites and conformers are taken to be faster than the step. One calculator jumped between all these structures, which is the likely cause of any warning on its trajectory's energy.", "known_errors": ["Against 15 barriers of small molecules on Ru, Rh, Ir and NiAl, derived from measurements (three are those of functionals that match molecular beams, one of them RPBE), the mean absolute error was 0.41 eV (46% of the mean size) in rev-vdW-DF2, 0.50 (55%) in r²SCAN+rVV10, 0.35 (39%) in optB88-vdW and 0.16 (18%) in RPBE. On average rev-vdW-DF2 put the 7 from the gas 0.56 eV (77%) too low, the 5 splittings on the surface 0.29 eV (31%) too low and the 3 recombinations 0.28 eV (22%) too high. In rev-vdW-DF2, 29 differences between them of over 0.2 eV (0.87 on average) were 58% off, and 86% had the right sign. So rev-vdW-DF2 missed our pass mark (0.2 eV and 25%, with differences under 50% off and 85% right in sign). RPBE met it. Trends between faces are barely tested. No measured case had a halogen, a precursor or a large ligand, or was on Mo or a silicide.", "A random 162 steps were searched again on PET-MAD alone, about three times as hard and from another seed. In rev-vdW-DF2 its top was over 0.1 eV lower (about 14% of a typical barrier) in 24, and that much higher in 11. Only 10 of the lower ones were converged saddles that lead to the products, and those were at most 0.5 eV lower.", "As a test of the program alone, VASP made r²SCAN+rVV10 single points on the same structures for 1099 steps of smaller fragments without spin. Its barriers differed from our DFT code's by a mean 0.004 eV (0.6% of their mean size), and by at most 0.03."], "outcome": "The top is a saddle that was converged on DFT's forces, with a negative curvature along its mode. DFT relaxations from its two sides gave the structures before and after it. Those could stop at 0.05 eV/Å, so either may be a shelf and no true minimum.", "top_above_the_reactants_eV": {"rev-vdW-DF2": 0.82, "r²SCAN+rVV10": 0.83, "optB88-vdW": 0.93, "RPBE": 1.37, "range": "0.55 eV, 56% of their mean size (0.11 eV without RPBE)"}, "top_above_the_free_molecule_eV": {"rev-vdW-DF2": 0.02, "r²SCAN+rVV10": 0.0, "optB88-vdW": -0.03, "RPBE": 1.71, "range": "1.74 eV, 395% of their mean size (0.05 eV without RPBE)", "signs": "too near zero to tell"}, "reaction_energy_eV": {"rev-vdW-DF2": -1.41, "r²SCAN+rVV10": -1.79, "optB88-vdW": -1.1, "RPBE": -0.63, "range": "1.16 eV, 94% of their mean size (0.69 eV without RPBE)", "signs": "agree"}, "rates": {"about": "By transition-state theory, at kT/h over the highest in free energy of the top and the two sides, with no tunnelling, diffusion or count of equivalent paths. Where two fragments meet, a constant is per site, and is to be multiplied by both coverages. The adsorbate's atoms vibrate harmonically on a rigid slab, with imaginary modes and those under 50 cm⁻¹ raised to that, which understates the entropy of what is loosely bound.", "°C": [200, 300, 400], "forward": {"rev-vdW-DF2_zero_point_change_to_the_top_eV": -0.08, "rev-vdW-DF2_prefactor_over_the_top_at_300_°C_per_s": "1.8e+12", "log10_rate_constant_per_s": {"rev-vdW-DF2": [4.3, 5.7, 6.7], "r²SCAN+rVV10": [4.3, 5.7, 6.7], "optB88-vdW": [3.2, 4.8, 5.9], "RPBE": [-1.5, 0.9, 2.6], "range": [5.8, 4.8, 4.1], "range_without_RPBE": [1.1, 0.9, 0.8]}}, "backward": {"rev-vdW-DF2_zero_point_change_to_the_top_eV": -0.04, "rev-vdW-DF2_prefactor_over_the_top_at_300_°C_per_s": "6.4e+12", "log10_rate_constant_per_s": {"rev-vdW-DF2": [-10.6, -6.5, -3.6], "r²SCAN+rVV10": [-14.7, -9.9, -6.5], "optB88-vdW": [-8.5, -4.7, -2.1], "RPBE": [-8.1, -4.5, -1.9], "range": [6.6, 5.4, 4.6], "range_without_RPBE": [6.2, 5.2, 4.4]}}, "from_the_gas": {"about": "Of an ideal gas that is trapped at every collision, and then either leaves or takes this step, on 15 sites a nm².", "collisions_per_site_and_s_at_10_Pa": [3600.0, 3300.0, 3000.0], "log10_chance_per_collision": {"rev-vdW-DF2": [-6.3, -6.2, -6.1], "r²SCAN+rVV10": [-6.1, -6.0, -5.9], "optB88-vdW": [-5.8, -5.7, -5.7], "RPBE": [-24.3, -21.0, -18.7], "range": [18.5, 15.3, 13.0], "range_without_RPBE": [0.5, 0.5, 0.4]}}}, "in_rev-vdW-DF2": {"apart": {"cyclo[C(CH2CH3)(SiI3)CHCHCHCH]*": "no bond to the slab", "(EtCp)*": "C to 1 Si; C to 1 Co and 1 Si (×2)", "SiI3*": "I to 1 Si (×3); Si to 1 Co and 3 Si"}, "along_the_path": {"before": {"eV_against_the_top_on_the_structures_mesh": -0.62, "parting_C8–Si9_Å": 1.96, "bonded": "C to 1 Si; C to 1 Co and 1 Si"}, "top": {"eV_against_the_top_on_the_structures_mesh": 0.0, "parting_C8–Si9_Å": 2.74, "bonded": "I to 1 Si; C to 1 Si; C to 1 Co and 1 Si"}, "after": {"eV_against_the_top_on_the_structures_mesh": -1.53, "parting_C8–Si9_Å": 5.49, "bonded": "Si to 1 Si; C to 1 Si; C to 1 Co and 1 Si (×2)"}}, "at_the_top": {"bonds_to_the_slab_Å": {"I12–Si(s)": [3.0], "C13–Si(s)": [1.99], "C15–Co(s)": [2.14], "C15–Si(s)": [2.26]}, "own_bonds_Å": {"C1–C5": 1.52, "C5–C8": 1.5, "Si9–I10": 2.54, "Si9–I11": 2.52, "Si9–I12": 2.74, "C8–C13": 1.47, "C13–C15": 1.53, "C15–C17": 1.47, "C8–C19": 1.43, "C17–C19": 1.38}, "bader_charge_e": -0.89, "bader_charges_e": {"C1": 0.02, "C5": 0.05, "C8": -0.05, "Si9": 0.89, "I10": -0.42, "I11": -0.41, "I12": -0.32, "C13": -0.52, "C15": -0.34, "C17": -0.06, "C19": -0.01}, "work_function_eV": {"clean": 5.15, "with_it": 5.17}, "d_band_centre_of_the_bonded_atoms_when_clean_eV": -1.25, "largest_move_of_a_slab_atom_Å": 0.15, "wavenumbers_cm-1": "80i 12 15 20 26 39 47 55 64 76 87 97 117 138 158 201 207 235 295 298 330 364 426 523 574 596 735 772 778 860 873 898 952 986 998 1032 1037 1054 1073 1136 1174 1208 1233 1279 1323 1363 1393 1395 1432 1438 1445 2690 2860 2929 2940 2961 2989 3015 3096 3114", "structure_Å": "C1 0.00 0.00 3.27; H2 -0.23 0.33 2.24; H3 -0.80 0.37 3.93; H4 0.94 0.49 3.56; C5 0.14 -1.52 3.35; H6 0.40 -1.83 4.38; H7 0.99 -1.83 2.71; C8 -1.04 -2.30 2.88; Si9 -3.01 -1.33 4.52; I10 -4.83 -3.09 4.74; I11 -2.85 -0.19 6.76; I12 -4.21 0.59 2.98; C13 -1.88 -1.91 1.74; H14 -2.41 -0.96 1.85; C15 -2.78 -3.12 1.47; H16 -3.81 -2.90 1.87; C17 -2.20 -4.20 2.28; H18 -2.62 -5.21 2.33; C19 -1.19 -3.71 3.08; H20 -0.59 -4.29 3.78; Si(s) -4.35 0.33 0.00; Si(s) -1.03 -1.53 -0.02; Co(s) -2.22 -3.51 -0.56; Si(s) -4.41 -3.44 -0.06"}}, "notes": ["cyclo[C(CH2CH3)(SiI3)CHCHCHCH]* is taken as it lands from the gas, with no full bond from its Si to the slab. A form with one may be much lower, and may be the one in which it lands on another face.", "Whatever has over nine atoms other than H is in a wider cell than the rest. Each energy is taken against its own cell's clean slab.", "In RPBE the reactant lies above the free molecule at this structure, so that method's rates here mean little."], "run_times": ["a search for a fragment's poses with the learned potential PET-MAD (164 atoms): 1,494 s on 16 vCPUs (AMD EPYC).", "a search for a step's saddles with the learned potential PET-MAD (164 atoms): 5,363 s on 16 vCPUs (AMD EPYC).", "rev-vdW-DF2 search for a saddle and its ends in our DFT code, with the learned potential PET-MAD choosing the steps, 2 runs (164 atoms): 1,446 to 10,378 s each on 16 vCPUs (AMD EPYC, Intel Xeon).", "rev-vdW-DF2 relaxation of a slab in our DFT code (144 atoms): 66 s on 16 vCPUs (AMD EPYC).", "rev-vdW-DF2 single point on a slab in our DFT code, with a search for lower electronic states, 3 runs (144 to 164 atoms): 41 to 987 s each on 16 vCPUs (AMD EPYC, Intel Xeon).", "r²SCAN+rVV10 single point on a slab in our DFT code, with a search for lower electronic states, 2 runs (144 to 164 atoms): 256 to 363 s each on 16 vCPUs (AMD EPYC).", "optB88-vdW single point on a slab in our DFT code, with a search for lower electronic states, 2 runs (144 to 164 atoms): 76 to 132 s each on 16 vCPUs (AMD EPYC).", "RPBE single point on a slab in our DFT code, with a search for lower electronic states, 2 runs (144 to 164 atoms): 65 to 125 s each on 16 vCPUs (AMD EPYC).", "searches for saddles and their ends with a learned potential, and not DFT (164 atoms): 41 s on one shared H100.", "rev-vdW-DF2 force constants of an adsorbate by finite differences in our DFT code, 4 runs (164 atoms): 774 to 4,325 s each on 16 vCPUs (AMD EPYC, Intel Xeon)."]}